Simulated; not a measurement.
{"fragment": "CH3CH2CH2", "formula": "C3H7", "face": "Co(0001)", "about": "Part of a network of reactions for the thermal atomic layer deposition of Co on itself. The slab was cut from the crystal at rev-vdW-DF2's lattice (a = 2.478, c = 4.003 Å), and is 6.0 Å thick, with its lowest 50% of atoms held. It's a magnet in rev-vdW-DF2, with up to 1.7 μB on an atom, and the learned potentials that proposed its structures take no spin. In rev-vdW-DF2's tests of this slab with Cl, CO and an adatom, a finer k-mesh than the energies' moved an energy of adsorption by up to 0.02 eV (1.2%), a wider cell (where the site was the same) by 0.01 eV (0.7%), and more held layers by 0.02 eV (0.9%), where the percentages are of those energies' mean size. r²SCAN+rVV10 makes the clean slab a stronger magnet than rev-vdW-DF2 does (1.80 μB an atom against 1.67), and can stand apart on it: counted from CH₄ and H₂, it puts a C atom 0.67 eV higher, against at most 0.13 on the pure metals without spin.", "method": "Plane-wave PAW DFT. rev-vdW-DF2 made the structures and vibrations, from starts that learned potentials proposed, and r²SCAN+rVV10, optB88-vdW and RPBE are single points on those structures. optB88-vdW is close kin to rev-vdW-DF2, so their agreement shows little, and RPBE has no dispersion, so it binds large fragments too weakly. A star marks what is adsorbed. Each fragment is alone in its cell on a clean face, where a film that grows is crowded and rough. Energies are electronic, with no zero-point energy unless they say so. The slab is Co64, with its lowest 32 atoms held, in a cell of 0.85 nm² by 25 Å, with a dipole correction. Its k-mesh is 2×2 shifted for structures and 3×3 shifted for energies, which are extrapolated from a Gaussian smearing of 0.2 eV. Each energy had a search for lower electronic states. rev-vdW-DF2's also tested for a magnet, and the other methods have spin only where it found one. Free molecules and solids were relaxed in rev-vdW-DF2 too, in cells and meshes of their own, and each method has one cutoff for them and the slab. Atoms count as bonded within 1.22 times the sum of their covalent radii plus 0.1 Å, and hollows of different stacking aren't told apart. Wavenumbers are with the slab held still, so by the reduced mass the stretch of a bond to one of its atoms is too low, by up to about half where that atom is much the lighter.", "search": "The learned potential PET-MAD relaxed 112 starts, which were made by docking it at random sites. It then tried 64 changes to the lowest. Another learned potential relaxed 144 more starts. DFT relaxed 5 of the proposed structures.", "known_errors": ["Against 9 binding energies of H, O and small molecules on Ru, Rh and Ir, derived from measurements, the mean absolute error was 0.33 eV (29% of the mean size) in rev-vdW-DF2, 0.49 (43%) in r²SCAN+rVV10, 0.33 (29%) in optB88-vdW and 0.29 (25%) in RPBE. In rev-vdW-DF2, all of them were too strong. RPBE's error is mostly that of NH₃ and two alkanes, which it binds too weakly or not at all. In rev-vdW-DF2, 7 differences between them of over 0.2 eV (0.61 on average) were 25% off, and 100% had the right sign. So rev-vdW-DF2 missed our pass mark (0.2 eV and 25%, with differences under 50% off and 85% right in sign). Trends between faces are barely tested. No measured case had a halogen, a precursor or a large ligand, or was on Mo or a compound.", "A random 75 early fragments were searched again, about three times as hard and from another seed. In rev-vdW-DF2 that found a state over 0.1 eV lower (3% of a mean formation energy) in 6 of them, by at most 0.8 eV. The larger ones among them had had about 50 to 65 starts on PET-MAD, where later ones have 112."], "first_starts_that_became_something_else_on_PET-MAD": {"CH3CHCH2* + H*": 2, "CH3CCH2* + 2 H*": 1}, "formation_energy_eV": {"reaction": "3 CH4(g) → CH3CH2CH2* + 2.5 H2(g)", "rev-vdW-DF2": 1.49, "r²SCAN+rVV10": 1.55, "optB88-vdW": 1.57, "RPBE": 2.8, "range": "1.31 eV, 71% of their mean size (0.08 eV without RPBE)", "signs": "agree"}, "in_rev-vdW-DF2": {"bonded": "C to 3 Co; C to 1 Co; H to 1 Co", "bonds_to_the_slab_Å": {"C1–Co(s)": [2.14, 2.14, 2.14], "C4–Co(s)": [2.34], "H5–Co(s)": [1.83]}, "own_bonds_Å": {"C1–C4": 1.53, "C4–H5": 1.16, "C4–C7": 1.52}, "bader_charge_e": -0.32, "bader_charges_e": {"C1": -0.37, "C4": -0.0, "C7": 0.03}, "work_function_eV": {"clean": 5.21, "with_it": 4.31}, "d_band_centre_of_the_bonded_atoms_when_clean_eV": -1.39, "moment_of_the_cell_μB": {"clean": 106.89, "with_it": 106.22}, "largest_move_of_a_slab_atom_Å": 0.13, "wavenumbers_cm-1": "72 96 160 182 225 244 337 445 568 722 862 991 1013 1022 1138 1143 1232 1264 1281 1359 1427 1435 1473 2258 2617 2646 2917 2956 2986 3015", "poses_and_their_eV_above_it_on_the_structures_mesh": [["C to 3 Co; C to 1 Co; H to 1 Co", 0.0], ["C to 3 Co", 0.07]], "structure_Å": "C1 0.00 0.00 1.65; H2 0.89 0.64 1.95; H3 -0.90 0.62 1.95; C4 0.03 -1.30 2.46; H5 -0.02 -2.26 1.80; H6 -0.91 -1.40 3.04; C7 1.27 -1.46 3.33; H8 1.28 -2.45 3.82; H9 2.18 -1.38 2.72; H10 1.30 -0.68 4.11; Co(s) 1.24 0.65 0.04; Co(s) -0.01 -1.51 0.13; Co(s) -1.25 0.64 0.04"}, "run_times": ["a search for a fragment's poses with the learned potential PET-MAD (74 atoms): 425 s on 16 vCPUs (AMD EPYC).", "relaxations with a learned potential, and not DFT (74 atoms): 14 s on one shared H100.", "rev-vdW-DF2 relaxation of a slab, 6 runs (64 to 74 atoms): 82 to 521 s each on 16 vCPUs (AMD EPYC, Intel Xeon).", "rev-vdW-DF2 single point on a slab, with a search for lower electronic states, 3 runs (64 to 74 atoms): 125 to 431 s each on 16 vCPUs (AMD EPYC, Intel Xeon).", "r²SCAN+rVV10 single point on a slab, with a search for lower electronic states, 2 runs (64 to 74 atoms): 301 to 325 s each on 16 vCPUs (AMD EPYC).", "optB88-vdW single point on a slab, with a search for lower electronic states, 2 runs (64 to 74 atoms): 136 to 184 s each on 16 vCPUs (AMD EPYC).", "RPBE single point on a slab, with a search for lower electronic states, 2 runs (64 to 74 atoms): 103 to 140 s each on 16 vCPUs (AMD EPYC).", "rev-vdW-DF2 force constants of an adsorbate by finite differences in the DFT code, 2 runs (74 atoms): 735 to 1,980 s each on 16 vCPUs (AMD EPYC, Intel Xeon)."]}